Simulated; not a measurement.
{"formula": "Ba3BiAs", "space_group": "P2_1/c", "property": "electric field gradients and quadrupole couplings", "method": {"name": "r²SCAN+rVV10", "program": "dft", "known_error": "In our tests on 74 crystals, 83 quadrupole couplings of various elements lay typically 10% from the measured ones, and within 25% four times in five, though small ones can be far off."}, "notes": ["The gradients are for atoms at rest. Vzz is the tensor's principal value of largest size. A coupling is the size of eQVzz/h, for the isotope's tabulated quadrupole moment Q (Stone, IAEA, INDC(NDS)-0833, 2021, and for Bi arXiv:2503.19488). A site's number counts its element's sites in the structure's order. The gradients are calculated with harder PAW data than usual, which can change the gradients at elements other than Bi by about a tenth.", "Spin–orbit coupling is left out, which can move the gradients at and beside Bi. In our tests it moved some heavy elements' by next to nothing, and Bi's in Bi₂Se₃ by over half."], "caution": "Some of these results are doubtful; see the notes after them.", "structure": {"cell": {"a": 9.82, "b": 9.118, "c": 9.436, "beta": 100.56}, "sites": [["Ba", "4e", 0.0471, -0.0019, 0.2195], ["Ba", "4e", 0.2622, 0.6112, 0.0801], ["Ba", "4e", 0.3715, 0.2076, 0.9773], ["Bi", "4e", 0.4066, 0.5647, 0.7623], ["As", "4e", 0.0643, 0.2153, 0.5178]], "relaxed_in": "r²SCAN+rVV10", "starting_structure": "a calculated one from the Alexandria database"}, "values": {"sites": {"Ba1": {"Vzz_1e21_V_per_m2": 15.9, "asymmetry": 0.5, "isotope": "137Ba", "quadrupole_coupling_size_MHz": 90.7, "highest_NQR_line_MHz": 47.2}, "Ba2": {"Vzz_1e21_V_per_m2": 13.4, "asymmetry": 0.43, "isotope": "137Ba", "quadrupole_coupling_size_MHz": 76.3, "highest_NQR_line_MHz": 39.3}, "Ba3": {"Vzz_1e21_V_per_m2": 8.65, "asymmetry": 0.8, "isotope": "137Ba", "quadrupole_coupling_size_MHz": 49.4, "highest_NQR_line_MHz": 27.2}, "Bi": {"Vzz_1e21_V_per_m2": -8.43, "asymmetry": 0.64, "Vzz_axis": "at 28° to its shortest bond (to Ba)", "isotope": "209Bi", "quadrupole_coupling_size_MHz": 86.0, "highest_NQR_line_MHz": 13.9}, "As": {"Vzz_1e21_V_per_m2": 5.03, "asymmetry": 0.67, "isotope": "75As", "quadrupole_coupling_size_MHz": 37.8, "highest_NQR_line_MHz": 20.3}}}, "ground_state": {"method": "r²SCAN+rVV10", "program": "dft", "energy_above_hull_meV_per_atom": 36, "magnetic_order": "none"}, "notes_on_the_results": {"notes": ["By Löwdin's projections, Bi's p orbital along the axis of Vzz holds 1.32 electrons, and the two across it 1.31 each on average. These counts move charge from anions to cations, so they compare only between sites with like neighbours, and to about 0.03 electron. In our tests an imbalance of under 0.2 electron followed the gradient poorly.", "Where the asymmetry is near 1, Vzz's sign and axis say little.", "The remaining notes are on the crystal's structure and ground state.", "The crystal lies 36 meV per atom above another structure of this formula, one from our own calculations in space group Pnma.", "Spin–orbit coupling narrows the gap in r²SCAN+rVV10 little, if at all. In our tests on such compounds of Pb, Bi or Po, that gap was typically 20 to 30% narrower than HSE06's, which may itself be too wide."]}, "run_times": {"this_property": ["r²SCAN+rVV10 single point with electric field gradients (20 atoms, 54 k-points, 800 eV cutoff): 76 s on 16 vCPUs (AMD EPYC).", "r²SCAN+rVV10 single point (20 atoms, 54 k-points): 41 s on 16 vCPUs (AMD EPYC).", "Together these used 31 vCPU-minutes."]}}